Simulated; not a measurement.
{"formula": "Nb3Mo", "space_group": "Fm-3m", "property": "relaxed structure and formation energy", "method": {"name": "r²SCAN", "program": "dft", "known_error": "On alloys and other crystals with few anions or none in our tests, it missed measured formation enthalpies by 0.05 eV per atom and volumes by 1.5% on average. Its competing phases and elements may have used one too. Put on one zero, their energies agreed within 0.13 meV per atom in nine of ten, but about one magnetic run in fifty ended in another state."}, "notes": ["A learned potential took the relaxation's first steps, and DFT finished it. No distortion of lower symmetry was looked for, except any that an order of spins or orbitals brings, so the crystal may be unstable against one.", "The hull is built from a list of measured and predicted phases of these elements, in the same method. Most of those were relaxed by a learned potential and then loosely by DFT, which in a few left the potential's cell as it was.", "In our tests the cohesive energies of 22 transition metals missed by 0.4 eV per atom on average, and a compound carries its elements' errors in proportion.", "The states at the Fermi level are averaged over about 0.1 eV.", "A label such as Nb1 counts that element's sites, in the structure's order.", "The formation energy is relative to bcc Nb and bcc Mo.", "Our list of phases has no other structure of this formula, so none was compared."], "structure": {"cell": {"a": 6.514}, "sites": [["Nb", "4a", 0, 0, 0], ["Nb", "8c", 0.25, 0.25, 0.25], ["Mo", "4b", 0.5, 0.5, 0.5]], "relaxed_in": "r²SCAN", "before_relaxation": {"source": "a calculated one from the Open Quantum Materials Database", "space_group": "Fm-3m", "cell": {"a": 6.54}, "sites": [["Nb", "4a", 0, 0, 0], ["Nb", "8c", 0.25, 0.25, 0.25], ["Mo", "4b", 0.5, 0.5, 0.5]]}}, "values": {"formation_energy_eV_per_atom": -0.054, "energy_above_hull_meV_per_atom": 21, "cohesive_energy_eV_per_atom": 6.29, "band_gap_eV": 0.0, "states_at_fermi_level_per_eV_per_atom": 1.08, "unenhanced_sommerfeld_coefficient_mJ_per_K2_per_mol_of_atoms": 2.54, "density_g_per_cm3": 9.0, "volume_Å3_per_atom": 17.27, "magnetic_order": "none", "dimensions_of_bonding": 3, "is_polar": false, "nearest_neighbours_Å": {"Nb–Mo": 2.82, "Nb–Nb": 2.82}, "neighbours": {"Nb1": "8 Nb at 2.82 Å and 6 Mo at 3.26 Å", "Nb2": "4 Mo at 2.82 Å and 10 Nb (4 at 2.82 and 6 at 3.26 Å)", "Mo": "14 Nb (8 at 2.82 and 6 at 3.26 Å)"}, "lowest_mixture_of_other_formulas": [{"formula": "Nb2Mo", "space_group": "I4/mmm", "share_of_atoms": 0.75, "formation_energy_eV_per_atom": -0.1, "structure_is_from": "Alexandria"}, {"formula": "Nb", "share_of_atoms": 0.25}], "energy_above_that_mixture_meV_per_atom": 21}, "measured": ["Measured on Nb0.75Mo0.25 (alloy, bcc, Im-3m): Sommerfeld coefficient 4.52 mJ/(K²·mol of atoms)."], "notes_on_the_results": {"notes": ["The relaxed crystal is itself among the listed phases, one built by analogy with a form of V₃Mo.", "No lower state came from starting with parallel or opposed spins."]}, "run_times": {"relaxation_and_ground_state": ["The learned potential PET-MAD, first guess at the structure, which DFT may not use (4 atoms): 12 s on 4 vCPUs (Intel Xeon).", "r²SCAN single point, 12 runs: from 2 s (4 atoms, 5×5×5 k-mesh, spin-polarised) to 19 s (8 atoms, 256 k-points, spin-polarised, light settings) on 4 vCPUs, summing to 71 s.", "r²SCAN relaxation, 2 runs (4 atoms): 10 s (8×8×8 k-mesh, 4 steps) and 12 s (15×15×15 k-mesh, 5 steps) on 4 vCPUs (Intel Xeon).", "r²SCAN single point with band energies (4 atoms, 9×9×9 k-mesh, bands at 108 k-points): 4 s on 4 vCPUs (AMD EPYC 9R45).", "Together these used 7.3 vCPU-minutes."]}}